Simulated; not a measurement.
{"material": "amorphous SiO₂/largely crystalline HfO₂ with an oxide layer of Ce, at 10.9×10¹⁴ cations/cm²", "family": "thinner and thicker dipole layers between amorphous silica and largely crystalline hafnia", "design": {"dopant": "Ce", "codopant": null, "share": 50, "cations": 12}, "added_cations_1e14_per_cm2": {"Ce": 10.88}, "method": "Learned potentials made this structure. NEP89 quenched the two films, and PET-MAD relaxed them, and then, with every mass set to 25 u, melted the middle of the stack at 5000 K, held it at 3200 K for 4.5 ps, cooled it to 1400 K in 9 ps and then to 100 K, and relaxed it. r²SCAN at 500 eV (PAW, Γ point, dipole correction) then relaxed it for up to 12 steps, towards 0.12 eV/Å. Atoms tagged 0 stayed where the potentials put them, and those tagged 2 moved as one body. The undoped stacks' and crystalline oxides' values were calculated beforehand in the DFT code, with the same PAW files. A threshold shift is the vacuum step of a blank, which is the same stack with a layer of HfO₂, less this stack's. The blank's layer has as many cations as this one. What HSE06 adds to the blank is taken from a blank with eight. No cell was tested for whether bonds still join the silica to the hafnia.", "check_against_measurements": "At this dose the method failed its check. With La, Al and Y, mean shifts from the blank were 0.37 V off, where predicting no shift gives 0.29, though the three came out in the measured order. From the stack with no layer, which wasn't the check's zero, they were 0.20 V off. The measured values were interpolated or scaled from other doses, and the other elements and quantities are unchecked at this one. No measured shift was compared for Ce.", "limits": "There is no silicon channel, gate metal or fixed charge, and the layer was put at the interface by hand. The potentials have no explicit long-range electrostatics. PET-MAD's energies favour large dipoles more than r²SCAN's do, so it probably exaggerates differences between layers. The slab's free faces can set its gap. The melt's height is fixed by an assumed volume for each oxide, which the added thickness mostly repeats.", "note": "This is one small glass. Its step scatters from glass to glass by 0.6 to 1.2 V, depending on the layer, so only the mean of many is a prediction. A state's shares are as the DFT code divides it among the atoms, and another division would give other shares.", "zero_of_the_shifts": "The blank only adds HfO₂ to HfO₂, which should shift nothing, yet its vacuum step lies 0.41 ± 0.05 V from that of the stack with no layer, for an unknown cause. So the zero of these shifts is unsure by about that much, and those from the blank were mostly more negative than the measured ones.", "threshold_shift_of_all_cells_V": {"mean": -0.742, "standard_error": 0.063, "cells": 125, "mean_from_the_stack_with_no_layer": -0.341}, "r2SCAN": {"vacuum_step_hafnia_less_silica_eV": -1.183, "slab_gap_eV": 1.199, "highest_filled_state_shares": {"O": 0.95, "Si": 0.0, "Hf": 0.04, "Ce": 0.01}, "lowest_empty_state_shares": {"O": 0.04, "Si": 0.0, "Hf": 0.0, "Ce": 0.96}, "threshold_shift_V": -0.565, "largest_force_left_eV_per_angstrom": 0.423, "dopants": {"Ce": {"effective_coordination_number": 5.21, "oxygen_bond_angstrom": 2.236, "share_of_its_oxygens_on_Si": 0.41, "share_of_its_oxygens_on_Hf": 0.43}}, "Si_O_Si_bridges": 39, "oxygens_on_one_Si": 18, "O_O_bonds": 0}, "structure_from_the_learned_potentials": {"cell_angstrom": [10.5, 10.5, 31.0], "elements": "O Si O O O Si Si Si Si O O Si O O O O Si O O O O O O Si O Si O O O O O Si O O O O Si O O Si O O Si O Si Si O O O Si Si Si Si O Si Si O Si O O O Si Si O O O O O O O O O O Hf O O O Hf Hf Hf O O O Hf O O O O Hf Hf Hf Hf O Hf Hf O O O O O Hf Hf O O O Hf Hf Hf O O O O O O O Hf O O O O O O O Hf O O Hf Hf Hf O O Hf O O O O Hf O O O O O O Hf Ce Ce O O Ce O O Ce O O O O O O Ce O O Ce O Ce Ce O O O O Ce O Ce Ce O O O O Ce O O", "tags": "100111011111110000011000110101110111101010111000010100011101000001110001222211122121211111112122112221212221222211121112211212122111221122112212111111111111111111111111111111111111", "positions_angstrom": [[2.661, 8.675, 11.949], [4.524, 10.298, 5.792], [1.972, 4.996, 6.338], [3.281, 10.356, 9.935], [4.666, 3.366, 10.335], [9.042, 3.067, 14.544], [3.104, 3.962, 6.908], [9.99, 5.873, 11.806], [6.206, 9.065, 10.768], [1.166, 8.869, 9.73], [9.735, 4.482, 10.969], [1.997, 9.695, 10.814], [9.315, 9.366, 18.782], [8.037, 2.493, 10.518], [4.598, 0.019, 7.43], [3.506, 0.895, 5.128], [0.924, 6.164, 6.803], [7.426, 4.479, 6.185], [9.435, 8.549, 8.502], [8.789, 6.373, 12.787], [6.806, 4.082, 20.076], [1.912, 10.171, 6.733], [0.801, 6.593, 8.372], [9.848, 1.529, 6.136], [0.772, 5.626, 12.784], [6.249, 6.194, 10.977], [3.828, 8.836, 5.568], [8.805, 0.452, 12.346], [4.62, 3.964, 6.241], [3.929, 0.309, 13.004], [7.052, 7.488, 16.338], [0.106, 7.734, 9.31], [3.237, 8.404, 8.086], [6.402, 10.359, 15.401], [5.604, 5.928, 12.44], [5.0, 6.009, 9.927], [6.419, 0.864, 18.305], [7.57, 10.186, 7.385], [7.839, 0.547, 17.491], [2.565, 8.672, 6.612], [8.916, 0.198, 9.735], [9.697, 3.078, 6.542], [7.879, 0.307, 15.828], [5.252, 8.799, 12.005], [3.957, 9.219, 12.826], [2.15, 1.126, 6.011], [9.974, 0.565, 7.449], [9.91, 5.659, 6.419], [6.497, 2.114, 6.772], [4.905, 5.078, 13.638], [7.138, 0.727, 6.201], [8.167, 0.907, 10.959], [8.919, 4.444, 6.891], [8.658, 4.427, 8.509], [4.135, 9.626, 8.714], [8.429, 4.049, 10.101], [5.483, 9.045, 9.335], [4.717, 4.556, 9.253], [6.092, 4.233, 8.387], [3.091, 6.97, 16.131], [2.488, 2.455, 6.907], [8.942, 10.105, 8.267], [6.124, 3.7, 6.844], [1.508, 7.546, 6.129], [8.492, 1.073, 5.356], [7.274, 5.004, 10.679], [6.676, 0.148, 10.96], [10.141, 7.038, 10.68], [3.309, 4.565, 8.373], [6.03, 0.002, 5.256], [0.724, 1.404, 5.279], [5.765, 5.53, 14.938], [3.588, 2.742, 24.054], [5.338, 3.859, 24.335], [0.091, 5.269, 23.853], [5.331, 5.23, 25.804], [1.84, 6.586, 21.955], [6.927, 0.041, 21.669], [7.092, 5.279, 21.665], [7.09, 1.276, 25.444], [7.088, 0.019, 23.862], [8.829, 4.236, 22.256], [1.836, 10.48, 25.816], [5.309, 2.863, 20.465], [7.085, 7.993, 24.045], [5.316, 9.338, 22.171], [1.875, 1.389, 21.993], [1.895, 9.313, 22.232], [1.875, 8.083, 20.471], [3.591, 0.283, 21.731], [10.418, 5.657, 21.759], [6.78, 6.216, 17.91], [3.576, 5.27, 23.853], [10.018, 0.867, 18.621], [8.841, 3.858, 24.338], [8.834, 5.232, 25.805], [0.665, 10.362, 17.217], [8.879, 6.69, 18.375], [8.843, 10.48, 25.814], [5.338, 10.481, 25.818], [5.335, 9.111, 24.345], [3.544, 5.454, 21.753], [3.585, 0.018, 23.861], [2.584, 2.858, 12.132], [0.09, 2.743, 24.056], [3.581, 6.521, 25.438], [1.838, 3.86, 24.341], [0.263, 0.138, 21.738], [0.089, 0.02, 23.857], [0.084, 7.994, 24.048], [5.342, 2.423, 25.864], [1.83, 7.673, 25.868], [5.079, 3.432, 13.645], [8.584, 6.694, 21.762], [5.337, 10.197, 18.095], [3.589, 1.273, 25.444], [1.539, 1.565, 14.444], [0.005, 7.443, 20.56], [9.093, 9.851, 15.413], [1.84, 2.422, 25.872], [5.336, 7.67, 25.866], [9.391, 2.68, 17.984], [10.043, 1.554, 20.544], [7.083, 6.523, 25.434], [1.75, 7.907, 18.38], [7.08, 5.269, 23.849], [5.254, 7.962, 20.395], [8.836, 9.111, 24.341], [0.09, 1.272, 25.445], [8.855, 9.763, 22.046], [5.35, 1.393, 21.957], [8.622, 7.881, 20.024], [7.092, 2.744, 24.051], [8.831, 7.673, 25.865], [1.068, 10.025, 19.956], [1.851, 4.106, 22.209], [1.834, 9.111, 24.342], [3.583, 7.994, 24.054], [5.285, 4.032, 22.198], [6.763, 1.215, 19.878], [1.834, 5.231, 25.815], [8.839, 2.423, 25.871], [5.111, 7.496, 18.215], [0.084, 6.525, 25.438], [1.497, 3.504, 13.756], [2.766, 0.04, 18.289], [3.309, 9.874, 16.444], [3.651, 1.511, 20.023], [10.025, 4.568, 17.7], [1.649, 4.679, 17.64], [3.651, 9.353, 20.216], [5.053, 8.784, 16.207], [3.974, 8.344, 14.16], [3.305, 5.3, 13.808], [3.666, 4.168, 20.122], [5.308, 6.586, 21.881], [7.016, 7.64, 10.783], [6.859, 6.656, 19.905], [10.397, 8.424, 17.014], [5.788, 2.254, 17.728], [3.488, 6.79, 20.116], [3.256, 5.979, 17.964], [7.818, 4.061, 14.212], [8.157, 6.223, 14.79], [1.64, 2.948, 20.347], [1.134, 0.235, 11.648], [10.163, 3.852, 15.426], [10.136, 6.632, 15.789], [8.189, 1.854, 15.288], [1.989, 7.12, 14.265], [5.243, 4.897, 17.472], [6.162, 3.531, 15.994], [4.451, 2.061, 11.944], [9.935, 2.567, 13.298], [6.958, 9.122, 20.265], [0.934, 8.812, 14.492], [7.788, 4.83, 16.743], [0.097, 0.271, 13.584], [1.401, 1.83, 18.546], [0.173, 4.617, 20.059]]}, "structure_after_r2SCAN": {"cell_angstrom": [10.5, 10.5, 31.0], "elements": "O Si O O O Si Si Si Si O O Si O O O O Si O O O O O O Si O Si O O O O O Si O O O O Si O O Si O O Si O Si Si O O O Si Si Si Si O Si Si O Si O O O Si Si O O O O O O O O O O Hf O O O Hf Hf Hf O O O Hf O O O O Hf Hf Hf Hf O Hf Hf O O O O O Hf Hf O O O Hf Hf Hf O O O O O O O Hf O O O O O O O Hf O O Hf Hf Hf O O Hf O O O O Hf O O O O O O Hf Ce Ce O O Ce O O Ce O O O O O O Ce O O Ce O Ce Ce O O O O Ce O Ce Ce O O O O Ce O O", "tags": "100111011111110000011000110101110111101010111000010100011101000001110001222211122121211111112122112221212221222211121112211212122111221122112212111111111111111111111111111111111111", "positions_angstrom": [[2.677, 8.983, 11.933], [4.524, 10.298, 5.792], [1.972, 4.996, 6.338], [3.265, 10.47, 9.816], [4.551, 3.444, 10.431], [8.734, 3.495, 14.535], [3.104, 3.962, 6.908], [9.809, 6.098, 11.842], [6.227, 9.105, 10.793], [1.123, 9.006, 9.771], [9.623, 4.676, 11.056], [2.011, 9.925, 10.734], [8.991, 9.954, 18.765], [8.076, 2.564, 10.458], [4.598, 0.019, 7.43], [3.506, 0.895, 5.128], [0.924, 6.164, 6.803], [7.426, 4.479, 6.185], [9.435, 8.549, 8.502], [8.54, 6.659, 12.694], [6.429, 4.639, 19.943], [1.912, 10.171, 6.733], [0.801, 6.593, 8.372], [9.848, 1.529, 6.136], [0.468, 6.032, 13.0], [6.173, 6.237, 10.888], [3.828, 8.836, 5.568], [8.926, 0.713, 12.282], [4.62, 3.964, 6.241], [4.126, 0.624, 12.793], [6.8, 7.969, 16.31], [0.143, 7.794, 9.298], [3.237, 8.404, 8.086], [6.133, 10.801, 15.35], [5.44, 6.024, 12.31], [4.961, 6.058, 9.814], [6.091, 1.377, 18.252], [7.57, 10.186, 7.385], [7.515, 1.08, 17.447], [2.565, 8.672, 6.612], [9.005, 0.25, 9.717], [9.697, 3.078, 6.542], [7.592, 0.771, 15.79], [5.305, 8.896, 12.089], [4.013, 9.541, 12.753], [2.15, 1.126, 6.011], [9.974, 0.565, 7.449], [9.91, 5.659, 6.419], [6.497, 2.114, 6.772], [4.648, 5.493, 13.597], [7.138, 0.727, 6.201], [8.2, 0.993, 10.883], [8.919, 4.444, 6.891], [8.658, 4.427, 8.509], [4.135, 9.626, 8.714], [8.402, 4.133, 10.103], [5.444, 9.072, 9.398], [4.705, 4.546, 9.261], [6.092, 4.233, 8.387], [2.916, 7.577, 16.132], [2.488, 2.455, 6.907], [8.942, 10.105, 8.267], [6.124, 3.7, 6.844], [1.508, 7.546, 6.129], [8.492, 1.073, 5.356], [7.179, 5.02, 10.652], [6.826, 0.102, 10.935], [10.161, 7.174, 10.693], [3.309, 4.565, 8.373], [6.03, 0.002, 5.256], [0.724, 1.404, 5.279], [5.537, 6.055, 14.838], [3.254, 3.269, 23.947], [5.004, 4.386, 24.228], [-0.243, 5.796, 23.746], [4.998, 5.756, 25.697], [1.53, 7.12, 21.828], [6.569, 0.589, 21.591], [6.778, 5.8, 21.567], [6.757, 1.802, 25.338], [6.755, 0.546, 23.756], [8.53, 4.767, 22.104], [1.503, 11.006, 25.71], [4.954, 3.398, 20.37], [6.752, 8.52, 23.938], [4.968, 9.871, 22.062], [1.508, 1.861, 21.939], [1.592, 9.82, 22.112], [1.569, 8.586, 20.321], [3.24, 0.776, 21.64], [10.103, 6.254, 21.677], [6.507, 6.713, 17.878], [3.242, 5.796, 23.746], [9.695, 1.451, 18.523], [8.508, 4.384, 24.231], [8.501, 5.759, 25.698], [0.346, 10.928, 17.14], [8.604, 7.259, 18.365], [8.51, 11.007, 25.708], [5.005, 11.007, 25.711], [5.002, 9.637, 24.238], [3.223, 5.975, 21.646], [3.251, 0.545, 23.754], [2.016, 3.837, 12.118], [-0.243, 3.269, 23.949], [3.248, 7.048, 25.332], [1.505, 4.387, 24.234], [-0.068, 0.549, 21.614], [-0.244, 0.547, 23.75], [-0.25, 8.521, 23.942], [5.008, 2.949, 25.757], [1.497, 8.2, 25.761], [4.569, 3.866, 13.833], [8.256, 7.227, 21.705], [5.04, 10.682, 18.066], [3.256, 1.8, 25.338], [1.792, 2.193, 14.114], [-0.34, 8.206, 20.68], [8.82, 10.323, 15.436], [1.507, 2.949, 25.765], [5.002, 8.197, 25.76], [9.035, 3.28, 17.966], [9.721, 2.027, 20.468], [6.749, 7.05, 25.327], [1.256, 8.14, 18.311], [6.747, 5.795, 23.742], [4.924, 8.481, 20.315], [8.502, 9.637, 24.234], [-0.244, 1.798, 25.338], [8.499, 10.247, 21.922], [4.997, 1.923, 21.863], [8.278, 8.486, 20.037], [6.758, 3.27, 23.944], [8.498, 8.199, 25.758], [0.833, 10.593, 19.788], [1.515, 4.652, 22.119], [1.5, 9.637, 24.235], [3.25, 8.52, 23.947], [4.959, 4.559, 22.084], [6.438, 1.772, 19.803], [1.501, 5.757, 25.708], [8.506, 2.95, 25.764], [4.825, 7.956, 18.158], [-0.25, 7.051, 25.331], [1.255, 4.18, 14.068], [2.466, 0.726, 18.192], [3.004, 10.405, 16.42], [3.28, 2.047, 19.957], [9.782, 5.138, 17.646], [1.399, 5.279, 16.962], [3.315, 9.858, 20.085], [4.798, 9.269, 16.24], [3.845, 8.846, 14.177], [3.089, 5.946, 13.722], [3.3, 4.678, 20.012], [4.969, 7.113, 21.795], [6.975, 7.658, 10.737], [6.566, 7.206, 19.863], [9.987, 8.949, 17.029], [5.372, 2.718, 17.662], [3.177, 7.288, 20.004], [2.919, 6.417, 17.884], [7.528, 4.476, 14.128], [7.876, 6.69, 14.704], [1.268, 3.421, 20.371], [1.365, 0.66, 11.54], [9.782, 4.352, 15.443], [9.767, 7.207, 15.697], [7.866, 2.314, 15.268], [1.86, 7.689, 14.272], [4.946, 5.397, 17.366], [5.864, 4.03, 15.954], [3.474, 2.496, 12.02], [9.794, 2.917, 13.464], [6.6, 9.683, 20.172], [0.724, 9.388, 14.323], [7.502, 5.338, 16.695], [0.149, 0.776, 13.49], [1.04, 2.514, 18.432], [-0.012, 5.306, 19.886]]}, "run_times": ["melt and quench of 2 cells with the learned potential PET-MAD, 64 runs (180 atoms): 2,544 to 5,465 s each on 4 vCPUs (AMD EPYC, Intel Xeon).", "r²SCAN relaxation, 127 runs (180 atoms): 558 to 12,392 s each on 16 vCPUs (AMD EPYC, Intel Xeon).", "HSE06 single point, 4 runs (180 atoms): 775 to 987 s each on 16 vCPUs (AMD EPYC, Intel Xeon)."]}